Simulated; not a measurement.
{"formula": "Pb2TmSbO6", "space_group": "C2/m", "property": "electric field gradients and quadrupole couplings", "method": {"name": "r²SCAN", "program": "our DFT code", "known_error": "In our tests on 74 crystals, 83 quadrupole couplings of various elements lay typically 10% from the measured ones, and within 25% four times in five, though small ones can be far off."}, "notes": ["The gradients are for atoms at rest. Vzz is the tensor's principal value of largest size. A coupling is the size of eQVzz/h, for the isotope's tabulated quadrupole moment Q (Stone, IAEA, INDC(NDS)-0833, 2021). A site's number counts its element's sites in the structure's order.", "Spin–orbit coupling is left out, which can move the gradients at and beside Pb and Sb. In our tests it moved some heavy elements' by next to nothing, and Bi's in Bi₂Se₃ by over half.", "We haven't compared a gradient at Pb with measurement, so the known error doesn't cover it.", "Any hyperfine field from the 4f moments of Tm is left out.", "The remaining notes are on the crystal's structure and ground state.", "A real form can lie above another if it is made at high pressure or temperature. DFT can also misrank two forms, as r²SCAN puts rutile above anatase, and hcp Co above bcc.", "Tm is calculated as trivalent, with its 4f electrons held in the core, so their moment and levels are left out. Its PAW file is pslibrary's, regenerated with an added f projector that was set by agreement with VASP.", "Tm's empty 4f level may really lie below the conduction band, and narrow the gap.", "The gap in r²SCAN is usually too narrow, unless a real 4f level lies inside it.", "With spin–orbit coupling a gap in r²SCAN is usually too narrow, so it needn't be nearer the real one than the gap without.", "The ground state's values with spin–orbit coupling are our DFT code's without it, plus the changes that VASP finds in r²SCAN, since our DFT code can't add it with our PAW files that hold 4f electrons in the core."], "caution": "The crystal's structure or ground state is in some doubt; see the notes after the results.", "values": {"sites": {"Pb": {"Vzz_1e21_V_per_m2": -5.87, "asymmetry": 0.52}, "Tm": {"Vzz_1e21_V_per_m2": null}, "Sb": {"Vzz_1e21_V_per_m2": -3.61, "asymmetry": 0.22, "Vzz_axis": "towards a neighbouring O", "isotope": "121Sb", "quadrupole_coupling_size_MHz": 47.5, "highest_NQR_line_MHz": 14.1}, "O1": {"Vzz_1e21_V_per_m2": 6.82, "asymmetry": 0.12, "isotope": "17O", "quadrupole_coupling_size_MHz": 4.22, "highest_NQR_line_MHz": 1.26}, "O2": {"Vzz_1e21_V_per_m2": 5.71, "asymmetry": 0.29, "isotope": "17O", "quadrupole_coupling_size_MHz": 3.54, "highest_NQR_line_MHz": 1.04}}}, "structure": {"cell": {"a": 10.004, "b": 5.821, "c": 5.889, "beta": 125.11}, "sites": [["Pb", "4i", 0.2466, 0, 0.7281], ["Tm", "2a", 0, 0, 0], ["Sb", "2d", 0, 0.5, 0.5], ["O", "4i", 0.264, 0, 0.1956], ["O", "8j", 0.0431, 0.2593, 0.3083]], "relaxed_in": "r²SCAN", "starting_structure": "a calculated one from the Materials Project"}, "ground_state": {"method": "r²SCAN", "program": "our DFT code", "energy_above_hull_meV_per_atom": 24, "magnetic_order_without_4f_moments": "none"}, "notes_on_the_results": {"notes": ["In 10²¹ V/m², Vzz comes out as −5.76 (asymmetry 0.78) at Tm. That isn't given as a value, since the 4f electrons are frozen as a round shell, which leaves out their own gradient.", "By Löwdin's projections, Sb's p orbital along the axis of Vzz holds 0.60 electrons, and the two across it 0.60 each on average. These counts move charge from anions to cations, so they compare only between sites with like neighbours, and to about 0.03 electron. In our tests an imbalance of under 0.2 electron followed the gradient poorly.", "The remaining notes are on the crystal's structure and ground state.", "Another structure of this formula, one from the Materials Project in space group C2/c, lies 7 meV per atom below the crystal.", "The ground state's band edges weren't searched for again with spin–orbit coupling, so its gap with that may be too wide."]}, "run_times": {"this_property": ["Our DFT code, r²SCAN single point with electric field gradients (10 atoms, 300 k-points): 17 s on 4 vCPUs (AMD EPYC).", "Our DFT code, r²SCAN single point (10 atoms, 300 k-points): 23 s on 4 vCPUs (AMD EPYC).", "Together these used 2.7 vCPU-minutes."]}}